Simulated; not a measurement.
{"material": "amorphous InGaZnO₄", "defect": "interstitial N", "method": "These results are calculated by density functional theory, in the hybrid HSE06 unless a key names another functional. The film is modelled by 6 periodic cells, with no surface, which were chosen from 8 for a low energy and a wide gap. First the learned potential PET-MAD-S 1.6 quenched them from the melt at about 60 K/ps, with springs to keep hot anions from pairing. r²SCAN then aged each by keeping whichever of over 100 local disturbances lowered it, and r²SCAN+rVV10 relaxed it to zero stress. Plain r²SCAN then relaxed its atoms once more. Each site is a random hollow of a cell. The film only relaxes about the defect, and isn't melted or annealed with it, so an impurity that was there during growth may be bonded otherwise. The search can move the defect by a bond or more, and to another place at each charge. Our plane-wave PAW DFT code relaxed each charge at fixed volume and spin, first in r²SCAN (500 eV) from distorted starts and from the neighbouring charges' structures, and then in HSE06 (450 eV) from the best of those, at the k-point (¼, ¼, ¼), with Γ too for the band edges. Spin–orbit coupling and zero-point motion are left out. Charged cells have Kumagai and Oba's correction, and vertical levels that of Gake et al., both in our own code, with the film's dielectric constants from perturbation theory in r²SCAN, at Γ in one to three of its cells.", "known_error": "In our tests, mostly on vacancies, H and main-group guests in oxides and nitrides, a site's thermodynamic level in HSE06 moved by 0.05 eV in VASP at the same structures (root mean square), by 0.2 in a cell four times as large, and by 0.2 with 60% more starts, which moved a mean of six sites by 0.1. Most hardly moved, and a few by 1 eV or more. Those starts moved HSE06's vertical levels by 0.4 eV, and formation energies in both HSE06 and r²SCAN by 0.2, apart from two sites in Si₃N₄. Where we compared them, HSE06's gaps of such cells lay from about 1.5 eV under measured ones (SiO₂ and AlN) to about 1 over (Nb₂O₅), so whether a level near an edge is in a real film's gap isn't settled.", "check_against_measurements": "In HSE06, eleven vertical levels in amorphous oxides were 0.9 eV from measured absorption, photoemission and detrapping energies (root mean square), which misses our bar of 0.6, though an absorption also has the attraction that these leave out. The error in a change was 1.2 eV, against 2.1 for predicting none. HSE06's thermodynamic levels in two silicate glasses failed against redox potentials in melts: under 80% of pairs were in order, and changes were worse than predicting none. A melt compensates each charge and these cells don't, and the errors follow the defect's charge, by about 1 eV for each unit.", "definitions": "A level is the Fermi level at which two relaxed charges are equal in energy, whatever barrier lies between them. A vertical level keeps the atoms of its first charge, and has no attraction between electron and hole. Each method's edges are its own highest filled and lowest empty levels of the same cell with nothing added. They can be tail states, and they and the film's own traps can lie on the miscoordinated atoms that a fast quench leaves. U is the level at which a charge gains an electron less that at which it loses one. It is given only at sites where every carrier is on or beside the defect, so its mean needn't be the difference of the mean levels. A carrier counts as spread if under about half of it lies in a sphere of 15 atoms' volume. So small a cell can't hold a shallow, hydrogen-like state. A state with no unpaired electron is spin-restricted. Each method has its own state of each charge, which is the lowest that it found, except that one with a spread carrier has to be 0.7 eV lower to count, and one with a carrier trapped elsewhere 0.5 eV. Charges that weren't tried can be lower, as the film itself can trap further carriers. A bond is any contact within 0.45 Å of the covalent radii's sum that no third atom bridges at over 80°. Formation energies have the Fermi level at the method's own valence edge, and exchange atoms with N₂ molecules. They leave out what the glass itself gained, where undoing the defect shows a gain. An atom's spin or share is that in its Voronoi cell.", "charges_tried": ["+1", "0", "−1", "−2", "−3"], "site": "1 of 6", "place_angstrom": [9.13, 8.12, 7.04], "the_host_cells_atoms_by_number_of_bonds_in_r2scan": {"Ga": {"4": 6, "5": 8, "6": 1}, "In": {"5": 6, "6": 9}, "O": {"2": 1, "3": 20, "4": 38, "5": 1}, "Zn": {"4": 11, "5": 3, "6": 1}}, "structure_before_relaxing_made_from_the_r2scan_host": {"lattice_angstrom": [[10.942, -0.154, -0.306], [-0.154, 10.827, 0.158], [-0.302, 0.157, 10.75]], "positions_angstrom": {"Ga1": [3.92, 10.62, 8.98], "Ga2": [4.67, 2.75, 1.48], "Ga3": [8.18, 0.43, 5.32], "Ga4": [5.01, 9.77, 6.33], "Ga5": [0.41, 10.18, 9.8], "Ga6": [4.98, 7.7, 8.51], "Ga7": [7.88, 6.59, 10.1], "Ga8": [2.89, 10.76, 1.01], "Ga9": [5.82, 5.01, 3.67], "Ga10": [0.45, 5.38, 10.34], "Ga11": [8.26, 3.6, 6.56], "Ga12": [8.92, 6.56, 2.73], "Ga13": [6.26, 7.88, 3.9], "Ga14": [7.44, 6.81, 6.64], "Ga15": [8.37, 9.06, 1.46], "In16": [-0.2, 1.94, 5.29], "In17": [5.55, 2.37, 5.08], "In18": [5.66, 10.84, 2.97], "In19": [5.35, 5.43, 0.11], "In20": [1.69, 7.91, 7.05], "In21": [1.86, 0.28, 6.72], "In22": [2.35, 1.67, 3.27], "In23": [3.07, 6.03, 2.58], "In24": [0.12, 4.09, 2.6], "In25": [2.75, 7.51, -0.29], "In26": [2.45, 4.02, 5.53], "In27": [0.57, 8.9, 2.4], "In28": [7.82, 9.44, 8.82], "In29": [8.68, 3.73, 10.2], "In30": [10.15, 1.23, 0.97], "O31": [9.84, 9.07, 9.24], "O32": [10.08, 5.34, 3.38], "O33": [4.79, 6.64, 4.02], "O34": [7.09, 9.92, 10.76], "O35": [3.82, 6.34, 9.24], "O36": [3.52, 3.52, 7.54], "O37": [9.29, 3.31, 8.1], "O38": [1.39, 9.42, 11.23], "O39": [9.79, 8.13, 3.26], "O40": [4.58, 4.26, 5.17], "O41": [9.6, 5.67, 9.81], "O42": [1.33, 4.12, 9.21], "O43": [6.87, 3.57, 4.03], "O44": [8.33, 0.29, 7.45], "O45": [0.33, 1.56, 7.42], "O46": [2.93, 1.9, 1.26], "O47": [1.66, 6.07, 0.93], "O48": [4.3, 7.04, 1.15], "O49": [4.81, 9.42, 4.46], "O50": [6.53, 3.07, 7.01], "O51": [3.78, 11.0, 7.17], "O52": [2.11, 4.25, 3.4], "O53": [8.77, 2.26, 5.42], "O54": [2.21, -0.34, 2.62], "O55": [9.93, 10.03, 1.48], "O56": [2.04, 1.89, 5.3], "O57": [8.43, 5.36, 6.09], "O58": [6.29, 0.52, 5.81], "O59": [7.02, 4.96, 10.36], "O60": [2.82, 0.84, 9.75], "O61": [5.72, 6.28, 7.21], "O62": [6.14, 7.41, 10.08], "O63": [4.22, 3.69, 10.53], "O64": [6.76, 8.94, 2.45], "O65": [2.45, 5.96, 6.43], "O66": [1.06, 6.87, 9.0], "O67": [7.18, 8.17, 5.47], "O68": [4.83, 4.52, 2.15], "O69": [5.95, 9.24, 7.88], "O70": [6.26, 1.79, 1.43], "O71": [7.18, 6.3, 3.23], "O72": [4.48, 1.68, 3.42], "O73": [1.47, 9.47, 5.53], "O74": [0.13, 1.08, 10.25], "O75": [8.47, 7.42, 11.72], "O76": [7.66, 0.65, 3.5], "O77": [-0.36, 7.47, 6.56], "O78": [9.75, 10.63, 5.23], "O79": [3.97, 8.96, 9.68], "O80": [1.44, 9.65, 8.36], "O81": [11.18, 1.84, 2.84], "O82": [5.44, 1.08, 9.13], "O83": [4.58, 10.18, 1.33], "O84": [0.31, 4.06, 5.92], "O85": [2.0, 7.68, 3.3], "O86": [8.15, 7.33, 8.29], "O87": [9.11, 3.06, 1.6], "O88": [3.84, 8.24, 6.88], "O89": [8.72, 1.49, -0.64], "O90": [0.32, 3.55, 0.58], "Zn91": [0.23, 3.51, 7.78], "Zn92": [1.79, 2.4, -0.31], "Zn93": [9.68, 1.3, 8.42], "Zn94": [5.19, 4.44, 7.19], "Zn95": [7.72, 2.47, 2.73], "Zn96": [6.65, 0.99, 10.67], "Zn97": [2.66, 5.19, 8.29], "Zn98": [6.65, 1.21, 7.69], "Zn99": [10.31, 8.85, 5.02], "Zn100": [5.57, 8.6, 0.63], "Zn101": [10.29, 5.62, 5.32], "Zn102": [4.0, 2.49, 9.1], "Zn103": [2.89, 9.17, 4.14], "Zn104": [4.2, 6.64, 5.83], "Zn105": [10.15, 7.34, 8.29], "N106": [9.13, 8.12, 7.04]}}, "gap_in_hse06_ev": 2.77, "gap_in_r2scan_ev": 1.57, "levels": [{"charges": "+1/0", "above_valence_edge_in_hse06_ev": 1.5, "below_conduction_edge_in_hse06_ev": 1.27, "above_valence_edge_in_r2scan_ev": 0.57}, {"charges": "0/−1", "above_valence_edge_in_hse06_ev": 2.85, "below_conduction_edge_in_hse06_ev": -0.08, "above_valence_edge_in_r2scan_ev": 1.89, "notes_on_hse06": ["Here it lies above the conduction edge, so charge −1 is at best metastable."]}, {"charges": "−1/−2", "above_valence_edge_in_hse06_ev": 4.45, "below_conduction_edge_in_hse06_ev": -1.68, "above_valence_edge_in_r2scan_ev": 3.23, "notes_on_hse06": ["Here it lies above the conduction edge, so charge −2 is at best metastable."]}, {"charges": "−2/−3", "above_valence_edge_in_hse06_ev": 3.27, "below_conduction_edge_in_hse06_ev": -0.5, "above_valence_edge_in_r2scan_ev": 2.43, "notes_on_hse06": ["Here it lies above the conduction edge, so charge −3 is at best metastable."]}, {"charges": "−1/−3", "above_valence_edge_in_hse06_ev": 3.86, "below_conduction_edge_in_hse06_ev": -1.09, "above_valence_edge_in_r2scan_ev": 2.83, "notes_on_hse06": ["Here it lies above the conduction edge, so charge −3 is at best metastable."]}], "vertical_levels": [{"from_charge": "+1", "to_charge": "0", "above_valence_edge_in_hse06_ev": 3.13, "below_conduction_edge_in_hse06_ev": -0.36, "notes_on_hse06": ["Here it lies within the conduction band."]}, {"from_charge": "0", "to_charge": "+1", "above_valence_edge_in_hse06_ev": 0.14, "below_conduction_edge_in_hse06_ev": 2.63}, {"from_charge": "−1", "to_charge": "0", "above_valence_edge_in_hse06_ev": 0.93, "below_conduction_edge_in_hse06_ev": 1.84}, {"from_charge": "−2", "to_charge": "−1", "above_valence_edge_in_hse06_ev": 1.29, "below_conduction_edge_in_hse06_ev": 1.48}, {"from_charge": "−3", "to_charge": "−2", "above_valence_edge_in_hse06_ev": 1.92, "below_conduction_edge_in_hse06_ev": 0.85}], "u_by_charge_in_hse06_ev": {"0": 1.35, "−1": 1.6, "−2": -1.18}, "states_in_hse06": [{"charge": "+1", "unpaired_electrons": 0, "carriers": "on or beside the defect", "lowest_of_the_charges_tried_at_fermi_levels": "below 1.50 eV", "formation_energy_in_hse06_ev": 1.36, "formation_energy_in_r2scan_ev": 2.13, "correction_included_in_hse06_ev": 0.26, "bonds_of_the_added_N": "O at 1.21, Zn at 1.97, Ga at 1.99 Å", "new_bonds_between_anions": ["O78–N106 at 1.21 Å"], "other_minima": [{"uncorrected_energy_over_this_in_hse06_ev": 0.09, "unpaired_electrons": 0}, {"uncorrected_energy_over_this_in_hse06_ev": 0.17, "unpaired_electrons": 2}], "unpaired_electrons_tried_in_either_method": [0, 2], "starts": {"HSE06": 3, "r²SCAN": 29}, "largest_force_ev_per_angstrom": 0.008, "relaxed_positions_of_atoms_that_moved_over_0.15_angstrom": {"Ga3": [8.03, 0.59, 5.43], "Ga12": [8.88, 6.43, 2.57], "In16": [-0.12, 2.25, 5.21], "O39": [9.67, 8.04, 3.13], "O45": [0.24, 1.51, 7.26], "O67": [7.43, 7.97, 5.36], "O73": [1.71, 9.54, 5.54], "O78": [10.35, 10.71, 4.64], "Zn99": [9.39, 8.23, 5.03], "N106": [9.38, 10.2, 5.13]}}, {"charge": "0", "unpaired_electrons": 1, "carriers": "on or beside the defect", "lowest_of_the_charges_tried_at_fermi_levels": "above 1.50 eV", "formation_energy_in_hse06_ev": 2.86, "formation_energy_in_r2scan_ev": 2.7, "bonds_of_the_added_N": "O at 1.31, Ga at 1.92, Ga at 1.96 Å", "new_bonds_between_anions": ["O67–N106 at 1.31 Å"], "atoms_with_most_spin": [{"atom": "N106", "spin": 0.6}, {"atom": "O67", "spin": 0.33, "from_the_added_atom_angstrom": 1.3, "bonds": "N at 1.31, Ga at 2.09 Å"}], "other_minima": [{"uncorrected_energy_over_this_in_hse06_ev": 0.25, "unpaired_electrons": 1}], "unpaired_electrons_tried_in_either_method": [1, 3], "starts": {"HSE06": 2, "r²SCAN": 31}, "largest_force_ev_per_angstrom": 0.005, "relaxed_positions_of_atoms_that_moved_over_0.15_angstrom": {"Ga14": [7.46, 6.65, 6.74], "O67": [8.0, 9.08, 5.75], "O78": [9.89, 10.73, 5.18], "N106": [7.26, 8.05, 5.44]}}, {"charge": "−1", "unpaired_electrons": 0, "carriers": "on or beside the defect", "formation_energy_in_hse06_ev": 5.71, "formation_energy_in_r2scan_ev": 4.59, "correction_included_in_hse06_ev": 0.03, "bonds_of_the_added_N": "O at 1.45, Ga at 1.92, Ga at 1.92, Ga at 2.27 Å", "new_bonds_between_anions": ["O67–N106 at 1.45 Å"], "unpaired_electrons_tried_in_either_method": [0, 2], "starts": {"HSE06": 1, "r²SCAN": 31}, "largest_force_ev_per_angstrom": 0.043, "relaxed_positions_of_atoms_that_moved_over_0.15_angstrom": {"Ga3": [8.24, 0.26, 5.26], "Ga4": [5.16, 9.65, 6.28], "O67": [8.03, 9.13, 5.63], "O69": [5.87, 9.35, 8.06], "O78": [9.91, 10.73, 5.12], "Zn99": [10.05, 8.83, 5.07], "N106": [6.85, 8.28, 5.64]}}, {"charge": "−2", "unpaired_electrons": 1, "carriers": "on or beside the defect", "formation_energy_in_hse06_ev": 10.16, "formation_energy_in_r2scan_ev": 7.82, "correction_included_in_hse06_ev": 0.32, "bonds_of_the_added_N": "Ga at 1.87, Ga at 1.88, Ga at 2.08 Å", "atoms_with_most_spin": [{"atom": "N106", "spin": 0.58}, {"atom": "O67", "spin": 0.35, "from_the_added_atom_angstrom": 2.2, "bonds": "Ga at 1.96, Zn at 2.02, In at 2.31 Å"}], "other_minima": [{"uncorrected_energy_over_this_in_hse06_ev": -0.63, "unpaired_electrons": 1, "carriers": "some spread over the cell"}], "unpaired_electrons_tried_in_either_method": [1], "starts": {"HSE06": 2, "r²SCAN": 29}, "largest_force_ev_per_angstrom": 0.027, "relaxed_positions_of_atoms_that_moved_over_0.15_angstrom": {"Ga1": [4.04, 10.56, 8.9], "Ga3": [8.3, 0.24, 5.37], "Ga4": [5.19, 9.59, 6.26], "Ga15": [8.32, 9.08, 1.31], "In17": [5.68, 2.29, 5.03], "In27": [0.48, 8.98, 2.52], "In28": [7.9, 9.45, 8.46], "O34": [7.11, 9.91, 10.61], "O44": [8.38, 0.52, 7.54], "O49": [4.71, 9.49, 4.33], "O61": [5.67, 6.16, 7.39], "O67": [8.29, 9.23, 6.2], "O69": [5.84, 9.35, 8.07], "O78": [9.97, 10.79, 5.02], "Zn99": [10.01, 8.86, 5.21], "N106": [6.49, 8.09, 5.64]}}, {"charge": "−3", "unpaired_electrons": 0, "formation_energy_in_hse06_ev": 13.43, "formation_energy_in_r2scan_ev": 10.26, "correction_included_in_hse06_ev": 0.88, "bonds_of_the_added_N": "Ga at 1.82, Ga at 1.88, Ga at 2.00, Zn at 2.08 Å", "other_minima": [{"uncorrected_energy_over_this_in_hse06_ev": 0.24, "unpaired_electrons": 0}], "unpaired_electrons_tried_in_either_method": [0], "starts": {"HSE06": 2, "r²SCAN": 12}, "largest_force_ev_per_angstrom": 0.032, "relaxed_positions_of_atoms_that_moved_over_0.15_angstrom": {"Ga1": [4.08, 10.53, 8.91], "Ga3": [8.27, 0.06, 5.47], "Ga4": [5.12, 9.58, 6.24], "Ga13": [6.12, 7.77, 3.76], "Ga14": [7.41, 7.11, 6.61], "Ga15": [8.28, 9.07, 1.33], "In17": [5.72, 2.26, 5.05], "In27": [0.43, 8.98, 2.48], "In28": [7.89, 9.45, 8.55], "O33": [4.62, 6.5, 3.88], "O35": [3.71, 6.32, 9.35], "O41": [9.56, 5.64, 9.97], "O44": [8.39, 0.48, 7.51], "O49": [4.5, 9.72, 4.41], "O54": [2.07, -0.27, 2.56], "O57": [8.38, 5.53, 6.08], "O61": [5.75, 6.22, 7.5], "O62": [6.05, 7.35, 10.21], "O65": [2.62, 5.96, 6.41], "O67": [8.42, 9.0, 6.37], "O69": [5.84, 9.33, 8.08], "O76": [7.58, 0.57, 3.66], "O77": [-0.25, 7.37, 6.62], "O78": [9.89, 10.79, 5.07], "O85": [1.87, 7.74, 3.26], "O88": [3.78, 8.24, 7.06], "Zn95": [7.82, 2.34, 2.83], "Zn99": [10.12, 8.86, 5.25], "Zn103": [2.72, 9.25, 4.14], "Zn104": [4.45, 6.79, 5.88], "N106": [6.12, 7.99, 5.56]}}]}